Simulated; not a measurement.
{"property": "core-level binding energies and their shifts (XPS)", "surface": "α-quartz SiO₂(0001) with 9.7 geminal silanols per nm²", "species": "S (sulfur atom), after a reaction on the surface. It has become HOS (with OH from the slab, bonded to the surface's Si). Within the slab 1 Si–O bond opened.", "structure_from": "r²SCAN+rVV10 in our DFT code relaxed it, after a search with a learned potential. That search was for the whole adsorbate and met this product on the way, so other products may lie lower, and the barrier to it wasn't calculated. In that functional it lies at -1.13 eV from the clean slab and the free adsorbate.", "series": ["Core levels of the products of the adsorption of single atoms on α-quartz SiO₂(0001) with 9.7 geminal silanols per nm², changing the element", "Core levels of the products of the adsorption of S on hydroxylated SiO₂, changing its form and face"], "slab": "The slab was cut from the bulk crystal, with five planes of Si. Its lowest layers are held at the bulk's places, and their cut bonds are capped with OH. Its top was annealed with the learned potential PET-MAD-S 1.6, and r²SCAN+rVV10 then chose among several forms. Here its cell has 35 Si, 84 O, 28 H and S in all, on 1.44 nm², which makes 0.70 of the added species per nm².", "definition": "A binding energy is the energy that takes one electron out of that atom's core shell, with the other electrons relaxed and the nuclei held, as in the main line of an X-ray photoelectron spectrum (XPS). It counts from the clean face's vacuum level, with the substrate's own lines held where they are on the clean face, as spectra are aligned in practice. A measured spectrum counts from the sample's Fermi level, and so lies several eV lower, so it's the distances between the lines here, the substrate's included, that compare with one. A shift is this line less the other, so that a positive one is a higher binding energy. Its initial-state part is the change in the depth of the shell's Kohn–Sham level without a hole, and its final-state part is the rest, which is negative where the hole is better screened. Satellites, multiplets and vibrations are left out.", "method": "Plane-wave PAW DFT in VASP 6.6.1, in r²SCAN, HSE06 and PBEsol, all on that one structure, with a cutoff of 450 eV, real-space projectors, Gaussian smearing of 0.05 eV, the Γ point, and the Coulomb kernel cut off across the vacuum. The PAW files are Si_GW, O, H and S_GW. Each energy is the difference of two self-consistent total energies, with and without the hole (ΔSCF). The hole is spherical and has no spin, and the rest of the core is frozen. The runs have no spin. The electron leaves the slab. Our own classical correction turns the thin slab, with a hole in every cell, into a thick solid with one hole. It treats the hole as a charge in a layered dielectric (after Komsa and Pasquarello, Phys. Rev. Lett. 110, 095505, 2013), whose permittivity is the slab's own answer to a field in r²SCAN. With a hole the bands' fillings are held, with few or no empty bands, so VASP's warnings of too few bands and of their order are expected. The energy is minimised until a step gains under 3 meV, or for at most 16 steps (twice, if those still gain over 30), in PBEsol from the ground state's orbitals, and then in each other functional from the last one's. That aims at the state which grows out of the ground state, though where the hole pulls an empty level down, electrons can drift into it. Charges are Bader's, from critic2, and count the hole's own. They're only a rough guide to a shift, since a hole makes its atom's basin swell, and the border between two atoms of one element moves easily. So a species' gain of Bader electrons overstates what the hole draws from the slab, most of all where its atom is bonded to the surface. A bond here is a distance within about 0.4 Å of the sum of two covalent radii.", "scale": "The calculation gives only differences, so each functional is made to match one measured line of each element, which no shift depends on: S 2p3/2 at 170.2 eV in H2S gas (as given by Jolly, 1980); Si 2p3/2 at 107.1 eV in SiH4 gas (our estimate from the 107.3 eV that Ozaki et al., 2016 give for Si 2p, which we take for the doublet's centre); O 1s at 539.9 eV in H2O gas (as given by Ozaki et al., 2016).", "known_errors": "Our lab check was on OH, water and small molecules on oxides, half of them on TiO₂. r²SCAN missed 14 measured shifts between two lines of one element in one sample by 0.30 eV on average, or 11% of their mean size (HSE06 by 0.31 eV and PBEsol by 0.29 eV), and by 1.1 at most, and had the right sign in 14 of the 14 of 0.2 eV or more. It missed 4 distances between lines of unlike elements by 0.34 eV on average, or 0.16% (HSE06 by 0.26 eV and PBEsol by 0.53 eV), and by 0.5 at most. That met our own marks. It had no case like this one, with such a species on this sort of substrate, so these values' errors may be larger. On the molecules by which we chose the PAW files, r²SCAN's shifts differed on average from those of all-electron PySCF, whose whole core relaxes, by 0.29 eV for S (6%; 6 molecules; 0.05 eV in the final-state part alone), 0.18 eV for Si (7%; 6 molecules; 0.11 eV in the final-state part alone) and 0.03 eV for O (2%; 8 molecules; 0.05 eV in the final-state part alone). In tests on a few insulators and semiconductors, a line moved by 0.03 eV on average and 0.16 at most with the holes twice as far apart, at the same coverage (21 holes, in PBEsol); by 0.03 eV on average and 0.10 at most with a thicker slab (9 holes, in PBEsol); by 0.01 eV on average and 0.08 at most with a finer k-mesh (15 holes, in PBEsol); by 0.03 eV on average and 0.13 at most with a cutoff of 600 eV and exact projectors (9 holes, in r²SCAN). Between our thin slabs of one compound, the distance of the substrate's own lines from each other varies by up to about 0.4 eV (0.7 in SrTiO₃). No shift of a surface species from a free molecule was checked against measurements, and such a one also has the error of the face's vacuum level. The lines are for this coverage, and include the field of the species in the other cells. In three PBEsol tests outside metals, a quarter of the coverage moved a line by 0.14 to 0.37 eV, or 14 to 27% of the species' change to the vacuum level. A line also depends on its structure: bonds 0.02 Å shorter moved one molecule's Hf 4f by 0.22 eV.", "substrate": {"about": "Its own lines are of a hole on one atom near the clean slab's middle, which is only 5 Å under its outermost atoms, moved by their initial-state shifts to the mean of that element's atoms there.", "binding_energy_eV": {"Si 2p3/2": {"r²SCAN": 108.69, "HSE06": 108.74, "PBEsol": 108.44}, "O 1s": {"r²SCAN": 538.0, "HSE06": 537.98, "PBEsol": 537.98}}, "electronic_permittivity_in_the_slab's_middle_in_r²SCAN": 2.4, "change_of_the_vacuum_level_from_the_clean_face's_in_r²SCAN_eV": 0.08}, "lines": [{"line": "S 2p3/2", "atom": "S1", "which_is": "S, bonded to O and Si of the surface", "atoms_like_it_with_itself": 1, "bond_lengths_ang": {"surface O": [1.68], "surface Si": [2.12]}, "height_over_the_clean_face's_outermost_heavy_atom_ang": 1.0, "binding_energy_eV": {"r²SCAN": 169.54, "HSE06": 169.64, "PBEsol": 169.51}, "shifts": [{"from": "free H2S's S bonded to 2 H", "eV": {"r²SCAN": -0.66, "HSE06": -0.57, "PBEsol": -0.69}, "initial-state_part_in_r²SCAN_eV": 1.05, "final-state_part_in_r²SCAN_eV": -1.71}], "in_r²SCAN": {"bader_charge_without_and_with_the_hole_e": [-0.16, 0.14], "species'_gain_of_bader_electrons_with_the_hole": 0.69, "correction_for_the_hole's_images_already_included_eV": 2.4}}, {"line": "Si 2p3/2", "atom": "Si2", "which_is": "surface Si bonded to 3 O, and to S of the species", "atoms_like_it_with_itself": 1, "bond_lengths_ang": {"O": [1.62, 1.63, 1.63], "species S": [2.12]}, "height_over_the_clean_face's_outermost_heavy_atom_ang": -1.0, "binding_energy_eV": {"r²SCAN": 108.24, "HSE06": 108.33, "PBEsol": 108.02}, "shifts": [{"from": "the substrate's own line", "eV": {"r²SCAN": -0.45, "HSE06": -0.41, "PBEsol": -0.41}, "initial-state_part_in_r²SCAN_eV": -0.17, "final-state_part_in_r²SCAN_eV": -0.28}], "in_r²SCAN": {"bader_charge_without_and_with_the_hole_e": [3.09, 2.83], "correction_for_the_hole's_images_already_included_eV": 2.3}}, {"line": "O 1s", "atom": "O3", "which_is": "surface O bonded to H, and to S of the species", "atoms_like_it_with_itself": 1, "bond_lengths_ang": {"H": [0.98], "species S": [1.68]}, "hydrogen_bonds": ["donated to O, 1.75 Å from the H", "accepted from O, 1.71 Å from the H"], "height_over_the_clean_face's_outermost_heavy_atom_ang": 0.7, "binding_energy_eV": {"r²SCAN": 538.61, "HSE06": 538.6, "PBEsol": 538.57}, "shifts": [{"from": "the substrate's own line", "eV": {"r²SCAN": 0.6, "HSE06": 0.61, "PBEsol": 0.6}, "initial-state_part_in_r²SCAN_eV": 0.71, "final-state_part_in_r²SCAN_eV": -0.11}], "in_r²SCAN": {"bader_charge_without_and_with_the_hole_e": [-1.21, -0.74], "correction_for_the_hole's_images_already_included_eV": 2.41}}], "agreement_of_the_functionals": {"shifts_whose_sign_they_agree_on": 3, "shifts_whose_sign_they_disagree_on": 0, "their_mean_span": "0.06 eV, or 11% of the shifts' mean size"}, "clean_face's_top_atoms'_binding_energies_in_r²SCAN_eV": ["O bonded to H and Si, 0.3 Å deep: 538.32", "Si bonded to 4 O, 1.0 Å deep: 108.69", "O bonded to 2 Si, 1.5 Å deep: 538.17", "O bonded to 2 Si, 2.3 Å deep: 538.12", "Si bonded to 4 O, 2.8 Å deep: 108.73"], "structure": {"about": "In Å, with z along the outward normal. The atoms with lines are numbered, and the rest of the species and the slab's nearest atoms follow.", "cell_ang": [[12.878, 0.0, 0.0], [-6.439, 11.153, 0.0], [0.0, 0.0, 21.0]], "atoms": ["S1 0.00 0.00 0.00", "Si2 0.80 -0.41 -1.92", "O3 -1.10 1.25 -0.21", "H -1.93 0.83 -0.55", "O 1.90 0.63 -2.47", "O -0.31 -0.55 -3.10", "O 1.68 -1.72 -1.51", "H -0.25 2.59 -0.84", "H 1.23 -2.54 -1.19", "O 0.33 3.27 -1.26", "O -3.37 0.14 -1.25", "H 3.42 -1.18 -0.97", "O -2.78 2.28 -2.46", "Si -1.35 -1.64 -3.70", "Si 2.30 1.50 -3.77", "O -1.82 -2.53 -2.44", "H -3.74 -0.75 -1.08", "Si -4.06 1.40 -1.99", "O 1.97 -2.58 -4.42"]}, "run_times": ["the ground state of a slab in VASP, in PBEsol and then r²SCAN and then HSE06, with its answer to a field (148 atoms): 2,674 s on 16 vCPUs (AMD EPYC).", "a core hole of a slab in VASP, in PBEsol and then r²SCAN and then HSE06, 3 runs (148 atoms): 900 to 1,004 s each on 16 vCPUs (AMD EPYC, Intel Xeon)."]}